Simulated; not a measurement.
{"formula": "Ti2GeC", "space_group": "P6_3/mmc", "property": "sound speeds, the Debye temperature, and rough estimates of the thermal conductivity", "method": {"name": "Christoffel's equation for sound, starting from the crystal as relaxed in revPBE", "program": "dft", "run_in": "revPBE", "by_quantity": ["Debye temperature, longitudinal speed of sound, transverse speed of sound: revPBE, from the elastic constants"], "in_general": "The elastic constants, from strained cells in the ground state's own method, give the speeds and the Debye temperature. Cahill's model gives the conductivity of a glass, and Slack's formula a rough one for the crystal, with no scattering calculated and the anharmonicity guessed from Poisson's ratio. In our test on 51 measured crystals, with r²SCAN's elastic constants, Slack's was typically off by a factor of 2.6, either way. The ground state's own program gives the stresses. Our own scripts fit the elastic constants to them, and apply the published formulas."}, "structure": {"cell": {"a": 3.103, "c": 13.093}, "sites": [["Ti", "4f", "1/3", "2/3", 0.5885], ["Ge", "2c", "1/3", "2/3", 0.25], ["C", "2a", 0, 0, 0]], "relaxed_in": "revPBE", "starting_structure": "a calculated one from the Materials Project"}, "values": {"longitudinal_sound_speed_of_a_polycrystal_in_km/s": 7.21, "shear_sound_speed_of_a_polycrystal_in_km/s": 4.33, "Debye_mean_of_the_sound_speeds_in_km/s": 4.79, "highest_sound_speed_in_any_direction_in_km/s": 7.32, "lowest_sound_speed_in_any_direction_in_km/s": 4.12, "acoustic_impedance_of_a_polycrystal_in_MRayl": 39.5, "Debye_temperature_from_the_elastic_constants_in_K": 596, "least_lattice_thermal_conductivity_at_300_K_by_Cahill's_model_in_W/(m_K)": 1.24, "lattice_thermal_conductivity_at_300_K_by_Slack's_formula_in_W/(m_K)": null}, "notes_on_the_results": {"notes": ["Sound, from the elastic constants by the DFT code's revPBE: in a polycrystal 7.21 km/s lengthwise and 4.33 in shear, from a bulk modulus of 148 GPa, a shear modulus of 103 GPa and a density of 5.49 g/cm³. Its acoustic impedance is 39.5 MRayl.", "The three waves' speeds in km/s are 7.09, 4.49 and 4.30 along a; 7.10, 4.49 and 4.49 along c. Over all directions they range from 4.12 to 7.32.", "Debye temperature: 596 K, from a mean speed of 4.79 km/s, which is over the single crystal's directions and weights the slowest waves most.", "Cahill's model gives 1.24 W/(m K) at 300 K for the conductivity that its lattice would have as a glass, which is roughly the least that it could have.", "In revPBE it is a metal, whose electrons carry and scatter heat, so Slack's estimate is left out."]}, "run_times": {"this_calculation": ["revPBE relaxation in a fixed cell for the elastic constants, 4 runs (8 atoms, 2,904 k-points): from 15 s (3 steps) to 87 s (5 steps) on 16 vCPUs, summing to 2.5 min."]}}